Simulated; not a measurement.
{"formula": "Y8CSe3S4", "space_group": "R-3m", "property": "plasma frequency and Fermi velocity", "method": {"name": "r²SCAN", "program": "The DFT code and BoltzTraP2 26.3.1", "known_error": "In our tests on 28 metals, its plasma frequencies missed the measured ones by 13% in the median and were mostly too high, most of all in the magnets Fe and FeSn, at 1.7 and 2.6 times the measured."}, "notes": ["BoltzTraP2 interpolated the bands from 1156 irreducible k-points. The sums over the Fermi surface are at 300 K, without spin–orbit coupling. The plasma frequency is Drude's, unscreened. All electrons are taken to have one mean free path λ, which isn't calculated. Correlations that make electrons heavier are left out."], "values": {"plasma_frequency_eV": 3.27, "rms_fermi_velocity_1e5_m_per_s": 4.66, "resistivity_times_mean_free_path_1e-16_ohm_m2": 23.7, "lowest_plasma_frequency_eV": 3.26, "highest_plasma_frequency_eV": 3.27, "resistivity_times_mean_free_path_along_best_axis_1e-16_ohm_m2": 23.5, "resistivity_times_mean_free_path_along_worst_axis_1e-16_ohm_m2": 24.0}, "structure": {"cell": {"a": 7.93, "c": 19.172}, "sites": [["Y", "6c", 0, 0, 0.2431], ["Y", "18h", 0.149, 0.851, 0.0795], ["C", "3a", 0, 0, 0], ["Se", "9e", 0.5, 0, 0], ["S", "3b", 0, 0, 0.5], ["S", "9d", 0.5, 0, 0.5]], "relaxed_in": "r²SCAN", "starting_structure": "a calculated one from the Alexandria database"}, "ground_state": {"method": "r²SCAN", "program": "dft", "energy_above_hull_meV_per_atom": 26, "magnetic_order": "none"}, "notes_on_the_results": {"notes": ["The plasma frequency is 3.27 eV in the ab plane and 3.26 along c, with a root mean square of 3.27. On their own k-mesh, these sums have 0.41 states per eV and atom at the Fermi level.", "The resistivity times λ is 23.5 × 10⁻¹⁶ Ω m² in the ab plane and 24.0 along c, with a harmonic mean of 23.7."]}, "run_times": {"this_property": ["r²SCAN single point with band energies, 9 runs (16 atoms, 5×5×5 k-mesh): from 9 s (bands at 32 k-points) to 50 s (bands at 1,156 k-points) on 16 vCPUs (AMD EPYC), summing to 4.2 min.", "BoltzTraP2, band interpolation and Boltzmann transport, 5 runs (16 atoms, 5 bands): from 3 s (189 irreducible k-points) to 10 s (1,156 irreducible k-points) on 4 vCPUs (AMD EPYC), summing to 26 s.", "Together these used 68 vCPU-minutes."]}}